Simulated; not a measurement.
{"title": "A matched pair for the selective deposition of HfO₂: Hf(MeCp)₂Me(OMe), with no inhibitor, on NiAl(110) and on SiO₂", "precursor": "Hf(MeCp)₂Me(OMe) [methoxo(methyl)bis(methylcyclopentadienyl)hafnium]", "series": ["Selective deposition: Hf(MeCp)₂Me(OMe) [methoxo(methyl)bis(methylcyclopentadienyl)hafnium], with no inhibitor, on two surfaces. The first is each member in turn, and the second is amorphous SiO₂ with 4.1 OH per nm²", "Selective deposition: each precursor, with no inhibitor, on two surfaces. The first is bare NiAl(110), and the second is amorphous SiO₂ with 4.1 OH per nm²"], "method": "Plane-wave PAW DFT, on periodic slabs. Learned potentials quenched any glass and proposed the poses and paths, and r²SCAN+rVV10 refined the lowest, so it gives the structures, bond lengths and charges. The other functionals' energies are single points on those structures, with hybrids only where the slab has a gap. A lower pose or path may exist, and only a few sorts of first reaction were searched.", "known_errors": "Such calculations failed our test of whether they predict a measured selectivity. A kinetic rule, which we fixed beforehand, turned their energies into a call of growth on one surface, on the other, or with no selectivity. It was right for 22 of 50 published cases (44%), where always saying “no selectivity” is right for 25. Of the 25 selective cases it got 6 and had 3 backwards, and it called 9 of the other 25 selective. Where all the functionals agreed it was right for 19 of 38. On 24 further cases it got 11, as does that same guess. This tests the slabs, the energies and that rule together, and says nothing of any one energy's accuracy. The simpler comparisons of rates that are given here weren't tested themselves, and neither they nor the methods' agreement should be read as a forecast of whether or where a film grows. Each surface is one small, ideal patch, which is taken to stay as it is. A rate is that of the most reactive site that was found, however scarce, so a face with few such sites can seem as reactive as one with many. Steps, grain boundaries, dirt, later reactions, the precursor's decomposition in the gas and the growth of nuclei are left out, so a ratio of first steps' rates isn't a film's selectivity. This method's transition states missed our check against measurements: r²SCAN+rVV10 put 18 of 19, mostly of small molecules on silicon and metals, lower against the gas than experiments do, and was off by 0.38 eV on average (76% of their mean size, or 3.7 decades in a rate at 250 °C), and rev-vdW-DF2 by 0.30 eV (59%). A second check judged r²SCAN+rVV10's mean errors by pass marks that we fixed beforehand. Its measurements are mostly of small molecules, and its desorptions mostly of weakly bound ones, near 200 K. The 55 free-energy barriers to desorption from metals were 22% off, mostly too high, which passes, but is no better than guessing one value for all (rev-vdW-DF2 was 30% off, mostly too low, and misses). Without Au and Ag r²SCAN+rVV10's error is 32%, which would miss. The 31 on bare oxides and graphite were 18% off, which passes (rev-vdW-DF2 was 29% off, and misses). The 20 prefactors of desorption were 1.5 decades off, mostly too high, which only just passes, but is no better than guessing one value for all. The 16 free-energy barriers to a first reaction on metals were 26% off, mostly too low, which misses (rev-vdW-DF2 was 26% off, mostly too low, and misses). The 14 free-energy barriers to a layer's decomposition on metals were 51% off, mostly too high, which misses, and is no better than guessing one value for all (rev-vdW-DF2 was 50% off, and misses). The worst was four times too high, in a perfect layer that left its fragments no free site, and 3 more layers gave no value. The 10 chances that a precursor reacts at a collision were 4.2 decades off, too high in 8, which misses, and is no better than guessing one value for all (rev-vdW-DF2 was 4.0 decades off, too high in 8, and misses). About half of those references are our estimates from the dose that saturates a face, whereas the calculation is for its best site. The 12 chances that H₂ or CH₄ reacts at a collision with a metal were 1.6 decades off, too high in 12, which passes (rev-vdW-DF2 was 1.0 decades off, too high in 10, and passes). The 43 full layers' densities were 27% off, which misses. On metals the outcome was right for 42 of 43 molecules that react on heating, and 18 of 27 that leave whole, which misses. Another 5 of its slowest cases hadn't ended. No rate was checked for a precursor of Mo, Ru or Hf, on a native oxide, or for any precursor on a layer. The SiO₂ slab isn't in its lowest form. The values here count from the slab as it was prepared, unless they say otherwise.", "definitions": "Energies are electronic ones, in eV, with no zero-point term. A binding energy, a top and a reaction energy count from the surface and the molecule apart, and are negative where they lie lower. A reaction's top is its highest saddle, or what stands in for one, and its products may lie higher still. Its barrier is that top above the whole molecule's bound state, as it's given. No barrier was searched between that state and the gas or a path's start, so the desorption barrier is taken as the binding's size. A reaction's values are those of the site where its path was followed, and its product may lie lower at another. A table of the fastest reaction's rates takes each method's own fastest at each temperature. A star marks what is bound to the surface, and ·H a molecule or ligand that has taken up a hydrogen.", "rates": {"about": "Rates are by transition-state theory, from each named method's energies on r²SCAN+rVV10's structures, with a value for each temperature. The spread is the range of the methods' logarithms. rev-vdW-DF2 and optB88-vdW are close kin, so their agreement shows little. Gases are ideal, with their translation, rigid rotation, symmetry number and spin. Calculated vibrations are r²SCAN+rVV10's harmonic ones, of the whole molecule and of the surface's light atoms that it engages. A small imaginary one counts as real, and any under 50 cm⁻¹ is raised to that. Estimated vibrations come from a rule of ours, which turns a gas's rigid motions into soft vibrations and is fitted to calculated ones, so their prefactors are only typical ones. On 919 calculated states, most of them outside that fit, it misses the free energy's thermal part by 12% on average (about 13-fold in a rate at 280 °C), and by far more with bulky ligands, so it's shifted to match a like calculated state where there is one. Every site is taken to cover 0.2 nm², to match the calculated one, to ignore its neighbours and to trap each molecule that strikes it while it's empty. Desorption follows from that by detailed balance. “At once” marks a constant over kT/h, about 10¹³ s⁻¹, where this theory fails and no spread is given. A reaction's rate is how fast an unreacted site is converted for good, if that were its only reaction. A product can fall back until its by-product leaves, or until a further step uses it up, which is assumed to take a second. Only the time that a site spends unreacted is counted, so a rate can exceed that step's. An H atom that splits off an arriving molecule on a metal is assumed not to return. The rate includes the wait for a molecule, so it can't exceed the collisions, and methods that all reach that limit may still differ on the barrier. Tunnelling, other conformers and a weakly bound molecule's free gliding are left out, so the spread isn't the whole error. These are single steps on an ideal face, and not rates of growth.", "celsius": [150, 250, 350], "pressures_Pa": {"precursor": 10}}, "surfaces": {"NiAl(110)": {"is": "bare NiAl(110)", "work_function_eV": {"r²SCAN+rVV10": 4.87}}, "SiO₂": {"is": "amorphous SiO₂ with 4.1 OH per nm²", "note": "This is one patch of 1.5 nm² of one glass, whose sites differ from each other and from other patches'. It has strained small rings, and hollows about 5 Å deep.", "its_form_here": "These are the values of another form of the surface, 0.02 eV below the prepared one in r²SCAN+rVV10, to which it relaxed once a molecule was taken off.", "slab's_band_edges_from_the_vacuum_eV": {"r²SCAN+rVV10": {"highest_filled": -7.93, "lowest_empty": -1.73}, "HSE06-D3(BJ)": {"highest_filled": -8.87, "lowest_empty": -1.54}}}}, "precursor_on_the_clean_surfaces": {"NiAl(110)": {"cell": "0.92 nm², 64 atoms before the gas, 3×3 k-points and 540 eV", "whole_molecule": {"held_by": "1 bond between its O and the face's Al", "shortest_distances_Å": {"its O to the face's Al": 1.96}, "its_most_stretched_bond": "Hf–O, by 11%", "bader_charge_of_the_bound_molecule_e": -0.2, "binding_energy_eV": {"r²SCAN+rVV10": -1.17, "rev-vdW-DF2": -1.05, "optB88-vdW": -1.28, "spread": "0.23 eV (20%)"}, "vibrations": "calculated", "desorption": {"log10_prefactor_per_second_at_250_C": 19.9, "log10_rate_constant_per_second": {"r²SCAN+rVV10": [7.0, 9.5, 11.2], "rev-vdW-DF2": [8.5, 10.7, 12.1], "optB88-vdW": [5.7, 8.4, 10.2], "spread": [2.8, 2.3, 1.9]}}}, "fastest_reaction_by_r²SCAN+rVV10_at_250_C": {"equation": "Hf(MeCp)₂Me(OMe) → C₁₄H₁₉HfO* + H*, by C–H scission", "doubts": ["Some of these results are doubtful; see the notes after them."], "sort": "scission of one of its C–H bonds", "lengths_at_its_top_Å": {"C–H, parting": 1.5}, "bader_charge_of_the_gas's_atoms_at_its_end_e": -1.2, "barrier_eV": {"r²SCAN+rVV10": 0.95, "rev-vdW-DF2": 1.05, "optB88-vdW": 1.18, "spread": "0.23 eV (24%)"}, "top_eV": {"r²SCAN+rVV10": -0.22, "rev-vdW-DF2": 0.0, "optB88-vdW": -0.11, "spread": "0.22 eV (100%)"}, "reaction_energy_eV": {"r²SCAN+rVV10": -1.07, "rev-vdW-DF2": -0.74, "optB88-vdW": -0.87, "spread": "0.33 eV (31%)"}, "vibrations": "calculated", "log10_prefactor_per_second_at_250_C": 12.7, "notes_on_the_results": {"doubts": ["By r²SCAN+rVV10 at 250 °C its H could return within a second, so its rate holds only if that H is carried off."]}}, "log10_rate_of_the_fastest_reaction_per_site_per_second": {"r²SCAN+rVV10": [0.1, -0.6, -1.0], "rev-vdW-DF2": [-2.5, -2.7, -2.8], "optB88-vdW": [-1.2, -1.6, -1.9], "spread": [2.6, 2.1, 1.8]}, "other_reactions": [{"equation": "Hf(MeCp)₂Me(OMe) → Hf(MeCp)₂(OMe)* + Me*", "doubts": ["Some of these results are doubtful; see the notes after them."], "r²SCAN+rVV10": {"top_eV": 0.08, "reaction_energy_eV": -0.87}, "notes_on_the_results": {"doubts": ["At 250 °C its product mostly falls back.", "Its reaction energy is that of a lower form of the product, to which no way was calculated."]}}, {"equation": "Hf(MeCp)₂Me(OMe) → Hf(MeCp)₂Me* + OMe*", "doubts": ["Some of these results are doubtful; see the notes after them."], "r²SCAN+rVV10": {"top_eV": 0.09, "reaction_energy_eV": -0.51}, "notes_on_the_results": {"doubts": ["At 250 °C its product mostly falls back.", "On its path the molecule comes near its periodic image, so the values include that contact.", "A path with a saddle 0.25 eV lower was passed over, for its poorer product or its other stages.", "Its reaction energy is that of a lower form of the product, to which no way was calculated."]}}]}, "SiO₂": {"cell": "1.45 nm², 101 atoms before the gas, 1×1 k-points and 540 eV", "whole_molecule": {"held_by": "1 hydrogen bond between its O and the face's H", "shortest_distances_Å": {"its O to the face's H": 1.56}, "its_most_stretched_bond": "Hf–O, by 4%", "bader_charge_of_the_bound_molecule_e": 0.09, "binding_energy_eV": {"r²SCAN+rVV10": -1.55, "rev-vdW-DF2": -1.45, "optB88-vdW": -1.84, "HSE06-D3(BJ)": -1.7, "ωB97M-V": -1.61, "spread": "0.39 eV (25%)"}, "vibrations": "calculated", "desorption": {"log10_prefactor_per_second_at_250_C": 20.0, "log10_rate_constant_per_second": {"r²SCAN+rVV10": [2.6, 6.0, 8.2], "rev-vdW-DF2": [3.8, 6.9, 9.0], "optB88-vdW": [-0.9, 3.1, 5.8], "HSE06-D3(BJ)": [0.8, 4.5, 6.9], "ωB97M-V": [1.9, 5.4, 7.7], "spread": [4.7, 3.8, 3.2]}}}, "fastest_reaction_by_r²SCAN+rVV10_at_250_C": {"equation": "O–H* + Hf(MeCp)₂Me(OMe) → O–Hf(MeCp)₂(OMe)* + CH₄", "doubts": ["Some of these results are doubtful; see the notes after them."], "sort": "exchange of its Me with the face's O–H", "lengths_at_its_top_Å": {"O–H, parting": 1.29, "Hf–C, parting": 2.41, "H–C, forming": 1.38, "Hf–O, forming": 3.57}, "barrier_eV": {"r²SCAN+rVV10": 0.81, "rev-vdW-DF2": 0.73, "optB88-vdW": 0.78, "HSE06-D3(BJ)": 0.91, "ωB97M-V": 1.0, "spread": "0.27 eV (33%)"}, "top_eV": {"r²SCAN+rVV10": -0.73, "rev-vdW-DF2": -0.72, "optB88-vdW": -1.06, "HSE06-D3(BJ)": -0.8, "ωB97M-V": -0.61, "spread": "0.45 eV (62%)"}, "reaction_energy_with_the_by_product_in_the_gas_eV": {"r²SCAN+rVV10": -2.88, "rev-vdW-DF2": -2.74, "optB88-vdW": -3.15, "HSE06-D3(BJ)": -2.94, "ωB97M-V": -2.95, "spread": "0.41 eV (14%)"}, "desorption_barrier_of_the_by_product_eV": "The products lie under 0.1 eV higher apart than where the path ended, which may be a strained state.", "vibrations": "calculated and estimated", "log10_prefactor_per_second_at_250_C": 12.4, "notes_on_the_results": {"doubts": ["Another proposed path, which might be lower, came to nothing in DFT."]}}, "log10_rate_of_the_fastest_reaction_per_site_per_second": {"r²SCAN+rVV10": [3.4, 3.3, 2.2], "rev-vdW-DF2": [3.9, 3.1, 2.1], "optB88-vdW": [3.7, 4.1, 4.0], "HSE06-D3(BJ)": [2.4, 3.6, 2.7], "ωB97M-V": [2.5, 2.9, 1.7], "spread": [1.5, 1.2, 2.3]}, "other_reactions": [{"equation": "O–H* + Hf(MeCp)₂Me(OMe) → O–Hf(MeCp)₂Me* + MeOH", "r²SCAN+rVV10": {"top_eV": -0.81, "reaction_energy_with_the_by_product_in_the_gas_eV": -1.07}}]}}, "comparison": {"about": "These are calculated steps on ideal slabs, and no forecast of whether or where a film grows, even where the methods agree. A rule that we built on such steps called 22 of 50 published cases of selective deposition rightly (44%), where always saying “no selectivity” gets 25. What follows comes from the same states as the rates above. The precursor's uptake is how often an empty site gains it for at least a second. Where the bound molecule stays that long, every collision is assumed to count, less any that a calculated saddle before that state turns back. Otherwise it's the collisions times the chance of its likeliest reaction that leaves its central atom there. It has a range where a product can fall back or carry that atom off, or where the whole molecule, if it ignored its neighbours, would fill most sites but leaves within a second, as the further step that uses that state up takes a second or no time. Where r²SCAN+rVV10 has a by-product leave within that second, its calculated exit is the further step, and gives no range.", "log10_of_the_precursor's_uptake_on_NiAl(110)_over_that_on_SiO₂": {"r²SCAN+rVV10": [-3.9, -3.8, -3.2], "rev-vdW-DF2": [-6.6, -5.9, -4.9], "optB88-vdW": [-5.3, -5.7, -5.9], "spread": [2.7, 2.1, 2.7]}, "at_250_C": "By r²SCAN+rVV10, on NiAl(110) the precursor is taken up by reacting (Hf(MeCp)₂Me(OMe) → C₁₄H₁₉HfO* + H*, by C–H scission), at about 10^-1 s⁻¹. On NiAl(110) that holds only if the H that it loses doesn't return, which is unlikely unless it reacts further, as the step is uphill in free energy even with that H gone as H₂. On SiO₂ the precursor is taken up by reacting (O–H* + Hf(MeCp)₂Me(OMe) → O–Hf(MeCp)₂(OMe)* + CH₄), at about 10^3 s⁻¹. Its calculated uptake is at least tenfold faster on SiO₂ by all 3 methods."}, "run_times": {"about": "Measured hours of all the calculations that this pair draws on, most of which other records share. A card is a GPU.", "programs": ["dft", "dft", "PET-MAD-S 1.6.0", "simple-dftd3 1.7"], "r²SCAN+rVV10": {"core_hours": 841.61}, "rev-vdW-DF2": {"core_hours": 26.42}, "optB88-vdW": {"core_hours": 38.15}, "HSE06-D3(BJ)": {"core_hours": 0.08, "card_hours": 0.05}, "ωB97M-V": {"core_hours": 0.22, "card_hours": 0.12}, "searches, and other runs": {"core_hours": 132.04, "card_hours": 0.09}}}